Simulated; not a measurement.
{"series": "A molecule breaks one of a surface atom's bonds (the proton's relay: none; the surface: Si₀.₅Ge₀.₅(100), with OH on each dimer's Si and H on its Ge, on alternate sides of the row; the site: 4; the bond: to *Ge (a back bond); the atom's end groups: (OH); the atom's bonds to the solid: 3)", "what_changes": "the etchant", "about": "These values are gathered from the members' own records, and the series may have further members that aren't given here. A pair of members is compared in the methods that have both. The methods disagree on it if two put it in opposite orders, each by more than any stated margin, and it's otherwise too close to tell if one is within that margin. Signs are counted likewise. A percentage is null where the mean size is within the margin. Agreement between methods doesn't show that they're right.", "quantities": [{"quantity": "the barrier from the lowest earlier minimum on the surface to the saddle, in eV", "methods_and_checks": [{"for": ["HBr", "HF", "H₂O"], "about": "Plane-wave PAW DFT on slabs in VASP 6.6.1, with no zero-point terms. A learned potential proposed the structures, r²SCAN+rVV10 converged them, and any other method is a single point on those. Where 17 saddles from the same search were set against experiments, mostly for small molecules on silicon and metals, r²SCAN+rVV10's energy from the gas was off by 0.38 eV on average (70% of their mean size), and too low in 16. Against seven measured activation energies of eliminations from silanes, halodisilanes and germanes in the gas, r²SCAN+rVV10 with zero-point terms was off by 0.18 eV on average (8%), and missed our mark on the changes between like reactions (0.28 eV off, or about 100% of their mean size). On those molecules ωB97M-V (7%) and CCSD(T) (5%) met our marks. The highest step of one atom's removal didn't predict the measured activation energies of eight whole etches of Si and SiO₂, and missed our mark. Three of those, all by halogens or their atoms, had a stage for which no path to a stable product was found, and the other five were off by 0.8 eV on average (about 80%). These checks, and any counts of repeated searches, are from calculations in our DFT code, another code. The quickest 26 of 28 steps that were searched afresh in both codes had the same sort of outcome, though in one a search found only a part of the path. Their r²SCAN+rVV10 barriers and other energies differed by a mean 0.018 eV (under 2%), and by at most 0.05 eV but for two reaction energies (0.13 and 0.28 eV), whose searches probably found different products. The other 2 weren't compared. RPBE has no dispersion term, so can put a state that dispersion binds, as it does a large adsorbed molecule, far too high. The methods' agreement is therefore also counted without it. A value “on a cluster” is a hybrid's on the slab, corrected to the named method on a cluster that is cut from it, and so isn't independent of that hybrid's."}, {"for": ["HCl"], "about": "Plane-wave PAW DFT on slabs in VASP 6.6.1, with no zero-point terms. A learned potential proposed the structures, r²SCAN+rVV10 converged them, and any other method is a single point on those. Where 17 saddles from the same search were set against experiments, mostly for small molecules on silicon and metals, r²SCAN+rVV10's energy from the gas was off by 0.38 eV on average (70% of their mean size), and too low in 16. Against seven measured activation energies of eliminations from silanes, halodisilanes and germanes in the gas, r²SCAN+rVV10 with zero-point terms was off by 0.18 eV on average (8%), and missed our mark on the changes between like reactions (0.28 eV off, or about 100% of their mean size). On those molecules ωB97M-V (7%) and CCSD(T) (5%) met our marks. The highest step of one atom's removal didn't predict the measured activation energies of eight whole etches of Si and SiO₂, and missed our mark. Three of those, all by halogens or their atoms, had a stage for which no path to a stable product was found, and the other five were off by 0.8 eV on average (about 80%). These checks, and any counts of repeated searches, are from calculations in our DFT code, another code. The quickest 26 of 28 steps that were searched afresh in both codes had the same sort of outcome, though in one a search found only a part of the path. Their r²SCAN+rVV10 barriers and other energies differed by a mean 0.018 eV (under 2%), and by at most 0.05 eV but for two reaction energies (0.13 and 0.28 eV), whose searches probably found different products. The other 2 weren't compared. RPBE has no dispersion term, so can put a state that dispersion binds, as it does a large adsorbed molecule, far too high. The methods' agreement is therefore also counted without it."}], "members": [{"member": "HBr", "note": "Its own record lists a doubt.", "r²SCAN+rVV10": 0.75, "HSE06-D3(BJ)": 0.85, "rev-vdW-DF2": 0.71, "RPBE": 1.05, "ωB97M-V on a cluster": 1.04}, {"member": "HCl", "note": "No path was found."}, {"member": "HF", "note": "Its own record lists a doubt.", "r²SCAN+rVV10": 1.73, "HSE06-D3(BJ)": 1.92, "rev-vdW-DF2": 1.64, "RPBE": 1.74, "ωB97M-V on a cluster": 1.97}, {"member": "H₂O", "note": "Its own record lists a doubt.", "r²SCAN+rVV10": 1.48, "HSE06-D3(BJ)": 1.54, "rev-vdW-DF2": 1.4, "RPBE": 1.53, "ωB97M-V on a cluster": 1.54}], "agreement": {"margin": 0.03, "all methods but RPBE and ωB97M-V on a cluster": {"on_each_member's_sign": {"agree": 3, "disagree": 0}, "on_each_pair's_order": {"agree": 3, "disagree": 0}}, "all methods": {"on_each_member's_sign": {"agree": 3, "disagree": 0}, "on_each_pair's_order": {"agree": 3, "disagree": 0}}, "HSE06-D3(BJ) against r²SCAN+rVV10": {"on_each_member's_sign": {"agree": 3, "disagree": 0}, "on_each_pair's_order": {"agree": 3, "disagree": 0}, "mean_difference": 0.117, "mean_absolute_difference_as_percent_of_the_mean_size": 8.8, "mean_absolute_difference_in_changes_between_members_as_percent_of_their_mean_size": 13.3}, "rev-vdW-DF2 against r²SCAN+rVV10": {"on_each_member's_sign": {"agree": 3, "disagree": 0}, "on_each_pair's_order": {"agree": 3, "disagree": 0}, "mean_difference": -0.07, "mean_absolute_difference_as_percent_of_the_mean_size": 5.3, "mean_absolute_difference_in_changes_between_members_as_percent_of_their_mean_size": 5.1}, "RPBE against r²SCAN+rVV10": {"on_each_member's_sign": {"agree": 3, "disagree": 0}, "on_each_pair's_order": {"agree": 3, "disagree": 0}, "mean_difference": 0.12, "mean_absolute_difference_as_percent_of_the_mean_size": 9.1, "mean_absolute_difference_in_changes_between_members_as_percent_of_their_mean_size": 29.6}, "ωB97M-V on a cluster against r²SCAN+rVV10": {"on_each_member's_sign": {"agree": 3, "disagree": 0}, "on_each_pair's_order": {"agree": 3, "disagree": 0}, "mean_difference": 0.197, "mean_absolute_difference_as_percent_of_the_mean_size": 14.9, "mean_absolute_difference_in_changes_between_members_as_percent_of_their_mean_size": 23.5}}}, {"quantity": "the largest rise on the whole way from the reactants to the products, any desorption included, in eV", "methods_and_checks": [{"for": ["HBr", "HF", "H₂O"], "about": "Plane-wave PAW DFT on slabs in VASP 6.6.1, with no zero-point terms. A learned potential proposed the structures, r²SCAN+rVV10 converged them, and any other method is a single point on those. Where 17 saddles from the same search were set against experiments, mostly for small molecules on silicon and metals, r²SCAN+rVV10's energy from the gas was off by 0.38 eV on average (70% of their mean size), and too low in 16. Against seven measured activation energies of eliminations from silanes, halodisilanes and germanes in the gas, r²SCAN+rVV10 with zero-point terms was off by 0.18 eV on average (8%), and missed our mark on the changes between like reactions (0.28 eV off, or about 100% of their mean size). On those molecules ωB97M-V (7%) and CCSD(T) (5%) met our marks. The highest step of one atom's removal didn't predict the measured activation energies of eight whole etches of Si and SiO₂, and missed our mark. Three of those, all by halogens or their atoms, had a stage for which no path to a stable product was found, and the other five were off by 0.8 eV on average (about 80%). These checks, and any counts of repeated searches, are from calculations in our DFT code, another code. The quickest 26 of 28 steps that were searched afresh in both codes had the same sort of outcome, though in one a search found only a part of the path. Their r²SCAN+rVV10 barriers and other energies differed by a mean 0.018 eV (under 2%), and by at most 0.05 eV but for two reaction energies (0.13 and 0.28 eV), whose searches probably found different products. The other 2 weren't compared. RPBE has no dispersion term, so can put a state that dispersion binds, as it does a large adsorbed molecule, far too high. The methods' agreement is therefore also counted without it. A value “on a cluster” is a hybrid's on the slab, corrected to the named method on a cluster that is cut from it, and so isn't independent of that hybrid's."}, {"for": ["HCl"], "about": "Plane-wave PAW DFT on slabs in VASP 6.6.1, with no zero-point terms. A learned potential proposed the structures, r²SCAN+rVV10 converged them, and any other method is a single point on those. Where 17 saddles from the same search were set against experiments, mostly for small molecules on silicon and metals, r²SCAN+rVV10's energy from the gas was off by 0.38 eV on average (70% of their mean size), and too low in 16. Against seven measured activation energies of eliminations from silanes, halodisilanes and germanes in the gas, r²SCAN+rVV10 with zero-point terms was off by 0.18 eV on average (8%), and missed our mark on the changes between like reactions (0.28 eV off, or about 100% of their mean size). On those molecules ωB97M-V (7%) and CCSD(T) (5%) met our marks. The highest step of one atom's removal didn't predict the measured activation energies of eight whole etches of Si and SiO₂, and missed our mark. Three of those, all by halogens or their atoms, had a stage for which no path to a stable product was found, and the other five were off by 0.8 eV on average (about 80%). These checks, and any counts of repeated searches, are from calculations in our DFT code, another code. The quickest 26 of 28 steps that were searched afresh in both codes had the same sort of outcome, though in one a search found only a part of the path. Their r²SCAN+rVV10 barriers and other energies differed by a mean 0.018 eV (under 2%), and by at most 0.05 eV but for two reaction energies (0.13 and 0.28 eV), whose searches probably found different products. The other 2 weren't compared. RPBE has no dispersion term, so can put a state that dispersion binds, as it does a large adsorbed molecule, far too high. The methods' agreement is therefore also counted without it."}], "members": [{"member": "HBr", "note": "Its own record lists a doubt.", "r²SCAN+rVV10": 0.75, "HSE06-D3(BJ)": 0.85, "rev-vdW-DF2": 0.71, "RPBE": 1.05, "ωB97M-V on a cluster": 1.04}, {"member": "HCl", "note": "No path was found."}, {"member": "HF", "note": "Its own record lists a doubt.", "r²SCAN+rVV10": 1.73, "HSE06-D3(BJ)": 1.92, "rev-vdW-DF2": 1.64, "RPBE": 1.74, "ωB97M-V on a cluster": 1.97}, {"member": "H₂O", "note": "Its own record lists a doubt.", "r²SCAN+rVV10": 1.48, "HSE06-D3(BJ)": 1.54, "rev-vdW-DF2": 1.4, "RPBE": 1.53, "ωB97M-V on a cluster": 1.54}], "agreement": {"margin": 0.03, "all methods but RPBE and ωB97M-V on a cluster": {"on_each_member's_sign": {"agree": 3, "disagree": 0}, "on_each_pair's_order": {"agree": 3, "disagree": 0}}, "all methods": {"on_each_member's_sign": {"agree": 3, "disagree": 0}, "on_each_pair's_order": {"agree": 3, "disagree": 0}}, "HSE06-D3(BJ) against r²SCAN+rVV10": {"on_each_member's_sign": {"agree": 3, "disagree": 0}, "on_each_pair's_order": {"agree": 3, "disagree": 0}, "mean_difference": 0.117, "mean_absolute_difference_as_percent_of_the_mean_size": 8.8, "mean_absolute_difference_in_changes_between_members_as_percent_of_their_mean_size": 13.3}, "rev-vdW-DF2 against r²SCAN+rVV10": {"on_each_member's_sign": {"agree": 3, "disagree": 0}, "on_each_pair's_order": {"agree": 3, "disagree": 0}, "mean_difference": -0.07, "mean_absolute_difference_as_percent_of_the_mean_size": 5.3, "mean_absolute_difference_in_changes_between_members_as_percent_of_their_mean_size": 5.1}, "RPBE against r²SCAN+rVV10": {"on_each_member's_sign": {"agree": 3, "disagree": 0}, "on_each_pair's_order": {"agree": 3, "disagree": 0}, "mean_difference": 0.12, "mean_absolute_difference_as_percent_of_the_mean_size": 9.1, "mean_absolute_difference_in_changes_between_members_as_percent_of_their_mean_size": 29.6}, "ωB97M-V on a cluster against r²SCAN+rVV10": {"on_each_member's_sign": {"agree": 3, "disagree": 0}, "on_each_pair's_order": {"agree": 3, "disagree": 0}, "mean_difference": 0.197, "mean_absolute_difference_as_percent_of_the_mean_size": 14.9, "mean_absolute_difference_in_changes_between_members_as_percent_of_their_mean_size": 23.5}}}, {"quantity": "the saddle's energy from the gas, in eV", "methods_and_checks": [{"for": ["HBr", "HF", "H₂O"], "about": "Plane-wave PAW DFT on slabs in VASP 6.6.1, with no zero-point terms. A learned potential proposed the structures, r²SCAN+rVV10 converged them, and any other method is a single point on those. Where 17 saddles from the same search were set against experiments, mostly for small molecules on silicon and metals, r²SCAN+rVV10's energy from the gas was off by 0.38 eV on average (70% of their mean size), and too low in 16. Against seven measured activation energies of eliminations from silanes, halodisilanes and germanes in the gas, r²SCAN+rVV10 with zero-point terms was off by 0.18 eV on average (8%), and missed our mark on the changes between like reactions (0.28 eV off, or about 100% of their mean size). On those molecules ωB97M-V (7%) and CCSD(T) (5%) met our marks. The highest step of one atom's removal didn't predict the measured activation energies of eight whole etches of Si and SiO₂, and missed our mark. Three of those, all by halogens or their atoms, had a stage for which no path to a stable product was found, and the other five were off by 0.8 eV on average (about 80%). These checks, and any counts of repeated searches, are from calculations in our DFT code, another code. The quickest 26 of 28 steps that were searched afresh in both codes had the same sort of outcome, though in one a search found only a part of the path. Their r²SCAN+rVV10 barriers and other energies differed by a mean 0.018 eV (under 2%), and by at most 0.05 eV but for two reaction energies (0.13 and 0.28 eV), whose searches probably found different products. The other 2 weren't compared. RPBE has no dispersion term, so can put a state that dispersion binds, as it does a large adsorbed molecule, far too high. The methods' agreement is therefore also counted without it. A value “on a cluster” is a hybrid's on the slab, corrected to the named method on a cluster that is cut from it, and so isn't independent of that hybrid's."}, {"for": ["HCl"], "about": "Plane-wave PAW DFT on slabs in VASP 6.6.1, with no zero-point terms. A learned potential proposed the structures, r²SCAN+rVV10 converged them, and any other method is a single point on those. Where 17 saddles from the same search were set against experiments, mostly for small molecules on silicon and metals, r²SCAN+rVV10's energy from the gas was off by 0.38 eV on average (70% of their mean size), and too low in 16. Against seven measured activation energies of eliminations from silanes, halodisilanes and germanes in the gas, r²SCAN+rVV10 with zero-point terms was off by 0.18 eV on average (8%), and missed our mark on the changes between like reactions (0.28 eV off, or about 100% of their mean size). On those molecules ωB97M-V (7%) and CCSD(T) (5%) met our marks. The highest step of one atom's removal didn't predict the measured activation energies of eight whole etches of Si and SiO₂, and missed our mark. Three of those, all by halogens or their atoms, had a stage for which no path to a stable product was found, and the other five were off by 0.8 eV on average (about 80%). These checks, and any counts of repeated searches, are from calculations in our DFT code, another code. The quickest 26 of 28 steps that were searched afresh in both codes had the same sort of outcome, though in one a search found only a part of the path. Their r²SCAN+rVV10 barriers and other energies differed by a mean 0.018 eV (under 2%), and by at most 0.05 eV but for two reaction energies (0.13 and 0.28 eV), whose searches probably found different products. The other 2 weren't compared. RPBE has no dispersion term, so can put a state that dispersion binds, as it does a large adsorbed molecule, far too high. The methods' agreement is therefore also counted without it."}], "members": [{"member": "HBr", "note": "Its own record lists a doubt.", "r²SCAN+rVV10": 0.27, "HSE06-D3(BJ)": 0.33, "rev-vdW-DF2": 0.23, "RPBE": 0.95, "ωB97M-V on a cluster": 0.56}, {"member": "HCl", "note": "No path was found."}, {"member": "HF", "note": "Its own record lists a doubt.", "r²SCAN+rVV10": 1.03, "HSE06-D3(BJ)": 1.28, "rev-vdW-DF2": 0.98, "RPBE": 1.4, "ωB97M-V on a cluster": 1.31}, {"member": "H₂O", "note": "Its own record lists a doubt.", "r²SCAN+rVV10": 0.81, "HSE06-D3(BJ)": 0.92, "rev-vdW-DF2": 0.8, "RPBE": 1.33, "ωB97M-V on a cluster": 0.93}], "agreement": {"margin": 0.03, "all methods but RPBE and ωB97M-V on a cluster": {"on_each_member's_sign": {"agree": 3, "disagree": 0}, "on_each_pair's_order": {"agree": 3, "disagree": 0}}, "all methods": {"on_each_member's_sign": {"agree": 3, "disagree": 0}, "on_each_pair's_order": {"agree": 3, "disagree": 0}}, "HSE06-D3(BJ) against r²SCAN+rVV10": {"on_each_member's_sign": {"agree": 3, "disagree": 0}, "on_each_pair's_order": {"agree": 3, "disagree": 0}, "mean_difference": 0.14, "mean_absolute_difference_as_percent_of_the_mean_size": 19.9, "mean_absolute_difference_in_changes_between_members_as_percent_of_their_mean_size": 25.0}, "rev-vdW-DF2 against r²SCAN+rVV10": {"on_each_member's_sign": {"agree": 3, "disagree": 0}, "on_each_pair's_order": {"agree": 3, "disagree": 0}, "mean_difference": -0.0333, "mean_absolute_difference_as_percent_of_the_mean_size": 4.7, "mean_absolute_difference_in_changes_between_members_as_percent_of_their_mean_size": 5.3}, "RPBE against r²SCAN+rVV10": {"on_each_member's_sign": {"agree": 3, "disagree": 0}, "on_each_pair's_order": {"agree": 3, "disagree": 0}, "mean_difference": 0.523, "mean_absolute_difference_as_percent_of_the_mean_size": 74.4, "mean_absolute_difference_in_changes_between_members_as_percent_of_their_mean_size": 40.8}, "ωB97M-V on a cluster against r²SCAN+rVV10": {"on_each_member's_sign": {"agree": 3, "disagree": 0}, "on_each_pair's_order": {"agree": 3, "disagree": 0}, "mean_difference": 0.23, "mean_absolute_difference_as_percent_of_the_mean_size": 32.7, "mean_absolute_difference_in_changes_between_members_as_percent_of_their_mean_size": 22.4}}}, {"quantity": "the adsorption energy, in eV", "methods_and_checks": [{"for": ["HBr", "HF", "H₂O"], "about": "Plane-wave PAW DFT on slabs in VASP 6.6.1, with no zero-point terms. A learned potential proposed the structures, r²SCAN+rVV10 converged them, and any other method is a single point on those. Where 17 saddles from the same search were set against experiments, mostly for small molecules on silicon and metals, r²SCAN+rVV10's energy from the gas was off by 0.38 eV on average (70% of their mean size), and too low in 16. Against seven measured activation energies of eliminations from silanes, halodisilanes and germanes in the gas, r²SCAN+rVV10 with zero-point terms was off by 0.18 eV on average (8%), and missed our mark on the changes between like reactions (0.28 eV off, or about 100% of their mean size). On those molecules ωB97M-V (7%) and CCSD(T) (5%) met our marks. The highest step of one atom's removal didn't predict the measured activation energies of eight whole etches of Si and SiO₂, and missed our mark. Three of those, all by halogens or their atoms, had a stage for which no path to a stable product was found, and the other five were off by 0.8 eV on average (about 80%). These checks, and any counts of repeated searches, are from calculations in our DFT code, another code. The quickest 26 of 28 steps that were searched afresh in both codes had the same sort of outcome, though in one a search found only a part of the path. Their r²SCAN+rVV10 barriers and other energies differed by a mean 0.018 eV (under 2%), and by at most 0.05 eV but for two reaction energies (0.13 and 0.28 eV), whose searches probably found different products. The other 2 weren't compared. RPBE has no dispersion term, so can put a state that dispersion binds, as it does a large adsorbed molecule, far too high. The methods' agreement is therefore also counted without it. A value “on a cluster” is a hybrid's on the slab, corrected to the named method on a cluster that is cut from it, and so isn't independent of that hybrid's."}, {"for": ["HCl"], "about": "Plane-wave PAW DFT on slabs in VASP 6.6.1, with no zero-point terms. A learned potential proposed the structures, r²SCAN+rVV10 converged them, and any other method is a single point on those. Where 17 saddles from the same search were set against experiments, mostly for small molecules on silicon and metals, r²SCAN+rVV10's energy from the gas was off by 0.38 eV on average (70% of their mean size), and too low in 16. Against seven measured activation energies of eliminations from silanes, halodisilanes and germanes in the gas, r²SCAN+rVV10 with zero-point terms was off by 0.18 eV on average (8%), and missed our mark on the changes between like reactions (0.28 eV off, or about 100% of their mean size). On those molecules ωB97M-V (7%) and CCSD(T) (5%) met our marks. The highest step of one atom's removal didn't predict the measured activation energies of eight whole etches of Si and SiO₂, and missed our mark. Three of those, all by halogens or their atoms, had a stage for which no path to a stable product was found, and the other five were off by 0.8 eV on average (about 80%). These checks, and any counts of repeated searches, are from calculations in our DFT code, another code. The quickest 26 of 28 steps that were searched afresh in both codes had the same sort of outcome, though in one a search found only a part of the path. Their r²SCAN+rVV10 barriers and other energies differed by a mean 0.018 eV (under 2%), and by at most 0.05 eV but for two reaction energies (0.13 and 0.28 eV), whose searches probably found different products. The other 2 weren't compared. RPBE has no dispersion term, so can put a state that dispersion binds, as it does a large adsorbed molecule, far too high. The methods' agreement is therefore also counted without it."}], "members": [{"member": "HBr", "note": "Its own record lists a doubt.", "r²SCAN+rVV10": -0.48, "HSE06-D3(BJ)": -0.53, "rev-vdW-DF2": -0.48, "RPBE": -0.1, "ωB97M-V on a cluster": -0.48}, {"member": "HCl", "note": "Its own record lists a doubt.", "r²SCAN+rVV10": -0.5, "HSE06-D3(BJ)": -0.51, "rev-vdW-DF2": -0.49, "RPBE": -0.15}, {"member": "HF", "note": "Its own record lists a doubt.", "r²SCAN+rVV10": -0.7, "HSE06-D3(BJ)": -0.64, "rev-vdW-DF2": -0.66, "RPBE": -0.35, "ωB97M-V on a cluster": -0.66}, {"member": "H₂O", "note": "Its own record lists a doubt.", "r²SCAN+rVV10": -0.66, "HSE06-D3(BJ)": -0.62, "rev-vdW-DF2": -0.61, "RPBE": -0.2, "ωB97M-V on a cluster": -0.61}], "agreement": {"margin": 0.03, "all methods but RPBE and ωB97M-V on a cluster": {"on_each_member's_sign": {"agree": 4, "disagree": 0}, "on_each_pair's_order": {"agree": 4, "disagree": 0, "too_close_to_tell": 2}}, "all methods": {"on_each_member's_sign": {"agree": 4, "disagree": 0}, "on_each_pair's_order": {"agree": 4, "disagree": 0, "too_close_to_tell": 2}}, "HSE06-D3(BJ) against r²SCAN+rVV10": {"on_each_member's_sign": {"agree": 4, "disagree": 0}, "on_each_pair's_order": {"agree": 4, "disagree": 0, "too_close_to_tell": 2}, "mean_difference": 0.01, "mean_absolute_difference_as_percent_of_the_mean_size": 6.8, "mean_absolute_difference_in_changes_between_members_as_percent_of_their_mean_size": 46.3}, "rev-vdW-DF2 against r²SCAN+rVV10": {"on_each_member's_sign": {"agree": 4, "disagree": 0}, "on_each_pair's_order": {"agree": 5, "disagree": 0, "too_close_to_tell": 1}, "mean_difference": 0.025, "mean_absolute_difference_as_percent_of_the_mean_size": 4.3, "mean_absolute_difference_in_changes_between_members_as_percent_of_their_mean_size": 22.0}, "RPBE against r²SCAN+rVV10": {"on_each_member's_sign": {"agree": 4, "disagree": 0}, "on_each_pair's_order": {"agree": 5, "disagree": 0, "too_close_to_tell": 1}, "mean_difference": 0.385, "mean_absolute_difference_as_percent_of_the_mean_size": 65.8, "mean_absolute_difference_in_changes_between_members_as_percent_of_their_mean_size": 43.9}, "ωB97M-V on a cluster against r²SCAN+rVV10": {"on_each_member's_sign": {"agree": 3, "disagree": 0}, "on_each_pair's_order": {"agree": 3, "disagree": 0}, "mean_difference": 0.03, "mean_absolute_difference_as_percent_of_the_mean_size": 4.9, "mean_absolute_difference_in_changes_between_members_as_percent_of_their_mean_size": 22.7}}}, {"quantity": "the reaction energy, in eV", "methods_and_checks": [{"for": ["HBr", "HF", "H₂O"], "about": "Plane-wave PAW DFT on slabs in VASP 6.6.1, with no zero-point terms. A learned potential proposed the structures, r²SCAN+rVV10 converged them, and any other method is a single point on those. Where 17 saddles from the same search were set against experiments, mostly for small molecules on silicon and metals, r²SCAN+rVV10's energy from the gas was off by 0.38 eV on average (70% of their mean size), and too low in 16. Against seven measured activation energies of eliminations from silanes, halodisilanes and germanes in the gas, r²SCAN+rVV10 with zero-point terms was off by 0.18 eV on average (8%), and missed our mark on the changes between like reactions (0.28 eV off, or about 100% of their mean size). On those molecules ωB97M-V (7%) and CCSD(T) (5%) met our marks. The highest step of one atom's removal didn't predict the measured activation energies of eight whole etches of Si and SiO₂, and missed our mark. Three of those, all by halogens or their atoms, had a stage for which no path to a stable product was found, and the other five were off by 0.8 eV on average (about 80%). These checks, and any counts of repeated searches, are from calculations in our DFT code, another code. The quickest 26 of 28 steps that were searched afresh in both codes had the same sort of outcome, though in one a search found only a part of the path. Their r²SCAN+rVV10 barriers and other energies differed by a mean 0.018 eV (under 2%), and by at most 0.05 eV but for two reaction energies (0.13 and 0.28 eV), whose searches probably found different products. The other 2 weren't compared. RPBE has no dispersion term, so can put a state that dispersion binds, as it does a large adsorbed molecule, far too high. The methods' agreement is therefore also counted without it. A value “on a cluster” is a hybrid's on the slab, corrected to the named method on a cluster that is cut from it, and so isn't independent of that hybrid's."}, {"for": ["HCl"], "about": "Plane-wave PAW DFT on slabs in VASP 6.6.1, with no zero-point terms. A learned potential proposed the structures, r²SCAN+rVV10 converged them, and any other method is a single point on those. Where 17 saddles from the same search were set against experiments, mostly for small molecules on silicon and metals, r²SCAN+rVV10's energy from the gas was off by 0.38 eV on average (70% of their mean size), and too low in 16. Against seven measured activation energies of eliminations from silanes, halodisilanes and germanes in the gas, r²SCAN+rVV10 with zero-point terms was off by 0.18 eV on average (8%), and missed our mark on the changes between like reactions (0.28 eV off, or about 100% of their mean size). On those molecules ωB97M-V (7%) and CCSD(T) (5%) met our marks. The highest step of one atom's removal didn't predict the measured activation energies of eight whole etches of Si and SiO₂, and missed our mark. Three of those, all by halogens or their atoms, had a stage for which no path to a stable product was found, and the other five were off by 0.8 eV on average (about 80%). These checks, and any counts of repeated searches, are from calculations in our DFT code, another code. The quickest 26 of 28 steps that were searched afresh in both codes had the same sort of outcome, though in one a search found only a part of the path. Their r²SCAN+rVV10 barriers and other energies differed by a mean 0.018 eV (under 2%), and by at most 0.05 eV but for two reaction energies (0.13 and 0.28 eV), whose searches probably found different products. The other 2 weren't compared. RPBE has no dispersion term, so can put a state that dispersion binds, as it does a large adsorbed molecule, far too high. The methods' agreement is therefore also counted without it."}], "members": [{"member": "HBr", "note": "Its own record lists a doubt. It's to the lowest product found, which is at another bond or site than the path. The path's own is -0.26 eV in r²SCAN+rVV10.", "r²SCAN+rVV10": -0.55, "HSE06-D3(BJ)": -0.52, "rev-vdW-DF2": -0.52, "RPBE": 0.04}, {"member": "HCl", "note": "Its own record lists a doubt.", "r²SCAN+rVV10": -0.48, "HSE06-D3(BJ)": -0.39, "rev-vdW-DF2": -0.43, "RPBE": 0.1}, {"member": "HF", "note": "Its own record lists a doubt. It's to the lowest product found, which is at another bond or site than the path. The path's own is -0.74 eV in r²SCAN+rVV10.", "r²SCAN+rVV10": -0.9, "HSE06-D3(BJ)": -0.68, "rev-vdW-DF2": -0.77, "RPBE": -0.36}, {"member": "H₂O", "note": "Its own record lists a doubt. It's to the lowest product found. The path's own is -0.49 eV in r²SCAN+rVV10.", "r²SCAN+rVV10": -0.55, "HSE06-D3(BJ)": -0.36, "rev-vdW-DF2": -0.43, "RPBE": 0.05}], "agreement": {"margin": 0.03, "all methods but RPBE": {"on_each_member's_sign": {"agree": 4, "disagree": 0}, "on_each_pair's_order": {"agree": 4, "disagree": 0, "too_close_to_tell": 2}}, "all methods": {"on_each_member's_sign": {"agree": 1, "disagree": 3}, "on_each_pair's_order": {"agree": 4, "disagree": 0, "too_close_to_tell": 2}}, "HSE06-D3(BJ) against r²SCAN+rVV10": {"on_each_member's_sign": {"agree": 4, "disagree": 0}, "on_each_pair's_order": {"agree": 4, "disagree": 0, "too_close_to_tell": 2}, "mean_difference": 0.133, "mean_absolute_difference_as_percent_of_the_mean_size": 21.4, "mean_absolute_difference_in_changes_between_members_as_percent_of_their_mean_size": 53.2}, "rev-vdW-DF2 against r²SCAN+rVV10": {"on_each_member's_sign": {"agree": 4, "disagree": 0}, "on_each_pair's_order": {"agree": 4, "disagree": 0, "too_close_to_tell": 2}, "mean_difference": 0.0825, "mean_absolute_difference_as_percent_of_the_mean_size": 13.3, "mean_absolute_difference_in_changes_between_members_as_percent_of_their_mean_size": 29.4}, "RPBE against r²SCAN+rVV10": {"on_each_member's_sign": {"agree": 1, "disagree": 3}, "on_each_pair's_order": {"agree": 5, "disagree": 0, "too_close_to_tell": 1}, "mean_difference": 0.578, "mean_absolute_difference_as_percent_of_the_mean_size": 93.1, "mean_absolute_difference_in_changes_between_members_as_percent_of_their_mean_size": 15.1}}}]}